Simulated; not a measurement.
{"step": "Al(CH3)* → Al* + CH3*", "face": "Ru(0001)", "about": "Part of a network of reactions for the thermal atomic layer deposition of Ru on itself. The slab was cut from the crystal at rev-vdW-DF2's lattice (a = 2.711, c = 4.276 Å), and is 6.4 Å thick, with its lowest 50% of atoms held. In rev-vdW-DF2's tests of this slab with Cl, CO and an adatom, a finer k-mesh than the energies' moved an energy of adsorption by up to 0.01 eV (0.5%), a wider cell (where the site was the same) by 0.01 eV (0.6%), and more held layers by 0.07 eV (3.3%), where the percentages are of those energies' mean size.", "method": "Plane-wave PAW DFT in our DFT code. rev-vdW-DF2 made the structures and vibrations, from starts that learned potentials proposed, and r²SCAN+rVV10, optB88-vdW and RPBE are single points on those structures. optB88-vdW is close kin to rev-vdW-DF2, so their agreement shows little, and RPBE has no dispersion, so it binds large fragments too weakly. A star marks what is adsorbed. Each fragment is alone in its cell on a clean face, where a film that grows is crowded and rough. Energies are electronic, with no zero-point energy unless they say so. The slab is Ru64, with its lowest 32 atoms held, in a cell of 1.02 nm² by 25 Å, with a dipole correction. Its k-mesh is 2×2 shifted for structures and 3×3 shifted for energies, which are extrapolated from a Gaussian smearing of 0.2 eV. Each energy had a search for lower electronic states. rev-vdW-DF2's also tested for a magnet, and the other methods have spin only where it found one. Wavenumbers are with the slab held still, so by the reduced mass the stretch of a bond to one of its atoms is too low, by up to about half where that atom is much the lighter. Reactants and products are each at their lowest found, and apart, from runs that aren't among those timed here. Atoms count as bonded within 1.22 times the sum of their covalent radii plus 0.1 Å, and hollows of different stacking aren't told apart.", "search": "The learned potential PET-MAD began 18 scans and 40 guesses with the bonds half made, and refined the lowest, which it also tried at 24 other places. Another learned potential climbed from 32 copies of the lowest tops. DFT tried 3 of the lowest paths, and a lower one may exist. Moves between sites and conformers are taken to be faster than the step. One calculator jumped between all these structures, which is the likely cause of any warning on its trajectory's energy.", "known_errors": ["Against 15 barriers of small molecules on Ru, Rh, Ir and NiAl, derived from measurements (three are those of functionals that match molecular beams, one of them RPBE), the mean absolute error was 0.41 eV (46% of the mean size) in rev-vdW-DF2, 0.50 (55%) in r²SCAN+rVV10, 0.35 (39%) in optB88-vdW and 0.16 (18%) in RPBE. On average rev-vdW-DF2 put the 7 from the gas 0.56 eV (77%) too low, the 5 splittings on the surface 0.29 eV (31%) too low and the 3 recombinations 0.28 eV (22%) too high. In rev-vdW-DF2, 29 differences between them of over 0.2 eV (0.87 on average) were 58% off, and 86% had the right sign. So rev-vdW-DF2 missed our pass mark (0.2 eV and 25%, with differences under 50% off and 85% right in sign). RPBE met it. Trends between faces are barely tested. No measured case had a halogen, a precursor or a large ligand, or was on Mo or a silicide.", "In all 26 whole reactions that were checked against tabulated enthalpies (of metal halides, carbonyls and RuO₄), all four methods put the way from the gaseous precursor to the film too far uphill, by a mean 1.6 to 1.9 eV a molecule (47% to 57% of the mean size). Their spread doesn't show this error, and how it's shared among the steps is unknown.", "A random 162 steps were searched again on PET-MAD alone, about three times as hard and from another seed. In rev-vdW-DF2 its top was over 0.1 eV lower (about 14% of a typical barrier) in 24, and that much higher in 11. Only 10 of the lower ones were converged saddles that lead to the products, and those were at most 0.5 eV lower.", "As a test of the program alone, VASP made r²SCAN+rVV10 single points on the same structures for 1099 steps of smaller fragments without spin. Its barriers differed from our DFT code's by a mean 0.004 eV (0.6% of their mean size), and by at most 0.03."], "outcome": "The top is a saddle that was converged on DFT's forces, with a negative curvature along its mode. DFT relaxations from its two sides gave the structures before and after it. Those could stop at 0.05 eV/Å, so either may be a shelf and no true minimum.", "top_above_the_reactants_eV": {"rev-vdW-DF2": 0.79, "r²SCAN+rVV10": 0.79, "optB88-vdW": 0.87, "RPBE": 1.21, "range": "0.42 eV, 46% of their mean size (0.08 eV without RPBE)"}, "reaction_energy_eV": {"rev-vdW-DF2": 0.19, "r²SCAN+rVV10": 0.16, "optB88-vdW": 0.33, "RPBE": 0.72, "range": "0.56 eV, 160% of their mean size (0.17 eV without RPBE)", "signs": "agree"}, "rates": {"about": "By transition-state theory, at kT/h over the highest in free energy of the top and the two sides, with no tunnelling, diffusion or count of equivalent paths. Where two fragments meet, a constant is per site, and is to be multiplied by both coverages. The adsorbate's atoms vibrate harmonically on a rigid slab, with imaginary modes and those under 50 cm⁻¹ raised to that, which understates the entropy of what is loosely bound.", "°C": [200, 300, 400], "forward": {"rev-vdW-DF2_zero_point_change_to_the_top_eV": -0.05, "rev-vdW-DF2_prefactor_over_the_top_at_300_°C_per_s": "2.9e+11", "log10_rate_constant_per_s": {"rev-vdW-DF2": [3.5, 4.9, 5.9], "r²SCAN+rVV10": [3.6, 5.0, 5.9], "optB88-vdW": [2.7, 4.2, 5.3], "RPBE": [-1.0, 1.2, 2.7], "range": [4.6, 3.8, 3.2], "range_without_RPBE": [0.9, 0.8, 0.6]}}, "backward": {"rev-vdW-DF2_zero_point_change_to_the_top_eV": 0.0, "rev-vdW-DF2_prefactor_over_the_top_at_300_°C_per_s": "1.0e+13", "log10_rate_constant_per_s": {"rev-vdW-DF2": [6.5, 7.7, 8.5], "r²SCAN+rVV10": [6.3, 7.5, 8.3], "optB88-vdW": [7.2, 8.2, 8.9], "RPBE": [7.7, 8.6, 9.3], "range": [1.4, 1.1, 1.0], "range_without_RPBE": [0.9, 0.7, 0.6]}}}, "in_rev-vdW-DF2": {"apart": {"Al(CH3)*": "Al to 3 Ru", "Al*": "Al to 3 Ru", "CH3*": "C to 3 Ru"}, "along_the_path": {"before": {"eV_against_the_top_on_the_structures_mesh": -0.08, "parting_Al1–C2_Å": 2.16, "bonded": "Al to 3 Ru; C to 1 Ru"}, "top": {"eV_against_the_top_on_the_structures_mesh": 0.0, "parting_Al1–C2_Å": 2.5, "bonded": "Al to 3 Ru; C to 1 Ru"}, "after": {"eV_against_the_top_on_the_structures_mesh": -0.34, "parting_Al1–C2_Å": 3.75, "bonded": "Al to 3 Ru; C to 3 Ru"}}, "at_the_top": {"bonds_to_the_slab_Å": {"Al1–Ru(s)": [2.46, 2.48, 2.5], "C2–Ru(s)": [2.2]}, "own_bonds_Å": {"Al1–C2": 2.5, "C2–H3": 1.1, "C2–H4": 1.13, "C2–H5": 1.13}, "bader_charge_e": 0.78, "bader_charges_e": {"Al1": 1.19, "C2": -0.36, "H3": 0.02, "H4": -0.06, "H5": -0.0}, "work_function_eV": {"clean": 5.3, "with_it": 4.68}, "d_band_centre_of_the_bonded_atoms_when_clean_eV": -1.46, "largest_move_of_a_slab_atom_Å": 0.11, "wavenumbers_cm-1": "166i 95 152 175 223 295 390 624 649 1215 1322 1356 2649 2673 2927", "structure_Å": "Al1 0.00 0.00 1.88; C2 -0.17 2.49 2.09; H3 0.77 2.98 2.42; H4 -0.48 1.86 2.97; H5 -0.99 3.26 2.12; Ru(s) 0.03 1.70 0.05; Ru(s) 1.46 -0.77 0.03; Ru(s) -1.41 -0.78 0.03"}}, "run_times": ["a search for a fragment's poses with the learned potential PET-MAD (69 atoms): 236 s on 16 vCPUs (Intel Xeon).", "a search for a step's saddles with the learned potential PET-MAD (69 atoms): 455 s on 16 vCPUs (AMD EPYC).", "rev-vdW-DF2 search for a saddle and its ends in our DFT code, with the learned potential PET-MAD choosing the steps (69 atoms): 892 s on 16 vCPUs (Intel Xeon).", "rev-vdW-DF2 relaxation of a slab in our DFT code (64 atoms): 29 s on 16 vCPUs (AMD EPYC).", "rev-vdW-DF2 single point on a slab in our DFT code, with a search for lower electronic states, 3 runs (64 to 69 atoms): 18 to 319 s each on 16 vCPUs (AMD EPYC).", "r²SCAN+rVV10 single point on a slab in our DFT code, with a search for lower electronic states, 2 runs (64 to 69 atoms): 115 to 163 s each on 16 vCPUs (AMD EPYC).", "optB88-vdW single point on a slab in our DFT code, with a search for lower electronic states, 2 runs (64 to 69 atoms): 35 to 71 s each on 16 vCPUs (AMD EPYC).", "RPBE single point on a slab in our DFT code, with a search for lower electronic states, 2 runs (64 to 69 atoms): 31 to 59 s each on 16 vCPUs (AMD EPYC, Intel Xeon).", "searches for saddles and their ends with a learned potential, and not DFT (69 atoms): 16 s on one shared H100.", "rev-vdW-DF2 force constants of an adsorbate by finite differences in our DFT code (69 atoms): 458 s on 16 vCPUs (AMD EPYC)."]}